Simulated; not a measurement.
{"formula": "Ni3PtSi2", "space_group": "P4mm", "property": "orbital make-up of the electronic states", "method": {"name": "r²SCAN, with Löwdin's projections of the states", "program": "our DFT code", "known_error": "In our tests on 61 crystals, our DFT code and VASP agreed within 0.05 eV on a centre and 1 point on a share nine times in ten, but another choice of orbitals often changes a share by 10 to 60% of itself, and typically moves a centre by 0.1 eV, or by 0.3 for an early metal's d and 0.7 for a metal's p."}, "notes": ["Our DFT code projects the states on free atoms' orbitals, made orthogonal by Löwdin's method, and our own script averages over energy, so counts and shares are approximate.", "A shell's centre is the mean energy of the middle 80% of its filled states, over all its element's atoms, and its marks are the means around their 10% and 90% points. Its count includes its share of the bonds, so a formally empty shell has one too.", "Energies are from the Fermi level, and states are counted down to −12 eV, or −17 for Si 3p. A shell may have gaps between its marks, so its centre is a mean and needn't be a level. Weight in a distant band can pull a mark far out, and the centre too.", "Densities of states are of both spins, and are converged to about 5%, except beside narrow peaks and in dips. Those at the Fermi level are averaged over about 0.1 eV, so beside a steep edge they take in its tail.", "The rest of the states lies in shells that aren't named, such as most elements' outer s, or in no orbital, as between the atoms. Most metals' empty p shells aren't projected on, so their neighbours' counts and shares take in part of that weight.", "These states are calculated without spin–orbit coupling, which would split Pt 5d."], "structure": {"cell": {"a": 3.483, "c": 5.94}, "sites": [["Ni", "1a", 0, 0, 0], ["Ni", "2c", 0.5, 0, 0.3572], ["Pt", "1b", 0.5, 0.5, 0.7273], ["Si", "1a", 0, 0, 0.6158], ["Si", "1b", 0.5, 0.5, 0.1147]], "relaxed_in": "r²SCAN", "starting_structure": "a calculated one from the Open Quantum Materials Database"}, "values": {"filled_shells": {"Ni 3d": {"electrons_per_atom": 8.9, "centre_eV": -2.61, "lower_mark_eV": -4.7, "upper_mark_eV": -1.3}, "Pt 5d": {"electrons_per_atom": 9.0, "centre_eV": -4.74, "lower_mark_eV": -7.2, "upper_mark_eV": -2.2}, "Si 3p": {"electrons_per_atom": 3.0, "centre_eV": -5.24, "lower_mark_eV": -7.9, "upper_mark_eV": -2.0}}, "states_at_the_fermi_level_per_eV_per_atom": 0.16, "mean_states_per_eV_per_atom_in_ranges_from_the_fermi_level": {"−1.5 to 0 eV": 0.52, "−0.3 to 0 eV": 0.11, "0 to 0.3 eV": 0.29, "0 to 1.5 eV": 0.42}, "shares_at_the_fermi_level_percent": {"Ni 3d": 52, "Si 3p": 25, "Pt 5d": 7, "the rest": 16}, "states_at_the_fermi_level_per_eV_per_atom_of_its_element": {"Ni 3d": 0.17, "Pt 5d": 0.065, "Si 3p": 0.12}}, "ground_state": {"method": "r²SCAN", "program": "our DFT code", "energy_above_hull_meV_per_atom": 30, "magnetic_order": "none"}, "notes_on_the_results": {"notes": ["Within 1.5 eV of the Fermi level the density of states, per eV and atom and averaged over about 0.1 eV, is highest (1.98) at the lower end of that range. Within 1.5 eV of the Fermi level it is lowest (0.093) at −0.25 eV."]}, "run_times": {"this_property": ["Our DFT code, r²SCAN single point with density of states (6 atoms, 600 k-points, 3,971-point k-mesh for the density of states): 50 s on 4 vCPUs (AMD EPYC)."]}}